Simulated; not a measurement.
{"molecule": "MoOBr3", "what": "How tribromooxomolybdenum ionises, takes up an electron and breaks into ions, in the gas", "formula": "Br3MoO", "about": "Each species is calculated as one molecule in vacuum, in its lowest form found. Molecules are chosen to fill series, and some have never been made.", "series": ["The ions of MOBr3, in the gas", "The ions of Mo(O)X3, in the gas", "The ions of MoOBrₙ, in the gas", "Ions by the loss of O from MOBr3, in the gas", "Ions by the loss of O from Mo(O)X3, in the gas", "Ions by the loss of O from MoOBrₙ, in the gas", "Ions by the loss of Br from MOBr3, in the gas", "Ions by the loss of X from Mo(O)X3, in the gas", "Ions by the loss of Br from MoOBrₙ, in the gas"], "method": {"program": "PySCF 2.15.1, with density fitting. Our own code converges most of its orbitals, by direct minimisation, moves the atoms, and does some of its sums in a faster order.", "structures": "Relaxed in ωB97X-D3(BJ) and def2-TZVP (def2-SVP on C and H past 12 atoms), with core potentials beyond Kr, and with diffuse s and p functions for an anion. Differences of its forces gave the harmonic vibrations. Hirshfeld's charges and spins rest on spherical, spin-restricted Hartree–Fock atoms in their ground configurations, with fractional fillings.", "search": "A neutral's shapes, conformers and spins were searched with the learned potential OrbMol-v2, and then with DFT. Each ion was relaxed in its likely spins, first in def2-SVP, from the neutral's structure, from forms that the potential proposed and, with up to 8 atoms, from stretched and bent ones. It's the lowest form that any start reached, even if its bonds changed. Other isomers weren't searched for, and may lie lower.", "energies": "Differences of single points on those structures, with all electrons and scalar relativity (X2C), in x2c-TZVPPall with diffuse s, p and d functions (on H, x2c-TZVPall with a diffuse s). Each electronic state is the lowest found in ωB97X-D3(BJ), and the other methods start from it. Open shells are unrestricted, and so is a singlet where that was found to lower it. The main method is ωB97M-V, whose VV10 term is added after convergence, and B2GP-PLYP is a double hybrid. Each species has the spin that is lowest in ωB97M-V, unless all three other functionals put another lower. PBE0, and r²SCAN more so, tend to spread a hole or an extra electron too widely, which makes such ions too stable. An anion counts only if it holds its electron, in ωB97M-V and at its own structure, since the energy of one that doesn't depends on the basis.", "CCSD(T)": "On BHandHLYP's determinant of the same state, in x2c-QZVPPall with diffuse s to f functions (on H, x2c-TZVPPall with diffuse s and p). The empty orbitals are cut to the natural ones with fillings over about 10⁻⁴, and MP2 adds the rest. The valence is correlated, with the outer core of groups 1 to 12 and the filled d shell of groups 13 and 14. It isn't extrapolated to a complete basis.", "shared_terms": "Every method's value includes the same spin–orbit shift, from two-component X2C with Boettger's screening, in a split-valence basis, with 30% exact and 70% non-collinear Slater exchange, whose spin part is scaled where a transition metal's spin would otherwise change. In tests that scaling itself lowered a state by up to 0.14 eV (2% of an ionisation energy), and which states had it isn't recorded. The shift can also miss much of a degenerate level's lowering, which matters most in small radicals of heavy metals. Adiabatic values and thresholds are for 0 K, with the same unscaled zero-point energies. Vertical ones have none. An affinity is positive where the anion lies below the neutral.", "neutrals_whose_search_was_refined_in_PBE0-D3(BJ)_in_dft": ["MoOBr3", "MoBr3", "MoOBr2"]}, "checks_against_measurements": ["On 24 measured vertical ionisation energies of transition metals' compounds (d⁰ and d¹⁰ halides and oxides, metallocenes and two carbonyls), ωB97M-V is off by a mean of 0.22 eV (2.3%), which passes the limit of 5% that was set beforehand, as do its trends. It had no case like this one, so this counts as unchecked.", "On 23 measured adiabatic ionisation energies of transition metals' compounds (small oxides, carbonyls, Cp compounds and three monofluorides), ωB97M-V is off by a mean of 0.22 eV (2.9%), which passes the limit of 5% that was set beforehand, as do its trends. It had no case like this one, so this counts as unchecked.", "On 36 measured adiabatic electron affinities of transition metals' compounds (mostly oxides and carbonyls, with only two halides), ωB97M-V is off by a mean of 0.20 eV (9.8%), which passes the limit of 12% that was set beforehand, as do its trends. It had no case like this one, so this counts as unchecked.", "On 14 measured vertical detachment energies (two thirds of them of metal halides' closed-shell anions), ωB97M-V is off by a mean of 0.13 eV (2.7%), but that is too few to judge. It gave no value for 1 more. Its mean signed error is -2.0%, and its largest is 0.22 eV. Its differences between related molecules are 17% off, and 5 of the 5 that are clearly not zero have the right sign. The other methods' mean errors are PBE0-D3(BJ) 11.1% on 14, r²SCAN-D4 15.0% on 14, B2GP-PLYP-D3(BJ) 5.4% on 14, CCSD(T) 1.2% on 14.", "On 16 measured thresholds of dissociative ionisation (of halomethanes, three hydrides and three carbonyls), ωB97M-V is off by a mean of 0.25 eV (2.1%), which passes the limit of 3% that was set beforehand, as do its trends. It had no case like this one, so this counts as unchecked.", "Vertical affinities and the other thresholds have no check of their own."], "check_of_the_search": "120 of these molecules, of up to 25 atoms, were drawn at random and calculated again from other starts, with twice the search. Of 63 main-group ones, 59 kept their ionisation energies and adiabatic affinity within 0.05 eV (about 0.5% of an ionisation energy), and in 1 a value changed by over 0.2 eV or only one search found the ion. Of 57 with a transition metal, 54 kept their ionisation energies and adiabatic affinity within 0.05 eV (about 0.5% of an ionisation energy), and in none a value changed by over 0.2 eV or only one search found the ion.", "check_in_a_second_code": "Psi4 1.11 repeated ωB97M-V's single points for 56 small molecules drawn at random, from its own first guess and with no search for the electronic state. Of 99 adiabatic ionisation energies and affinities, 88 agree within 0.02 eV (about 0.2% of an ionisation energy, or 1% of an affinity), and 9 differ by over 0.1 eV. In 8 of those Psi4's total energies are the higher, as they would be if it stopped in a higher state. The median difference is 0.3 meV. ", "doubts": ["Some of these results are doubtful; see the notes after them."], "ionisation": {"vertical_ionisation_energy": {"eV": {"ωB97M-V": 8.87, "PBE0-D3(BJ)": 8.6, "r²SCAN-D4": 8.29, "B2GP-PLYP-D3(BJ)": 8.16, "CCSD(T)": 8.47}, "agreement": "They agree on its sign, and span 0.71 eV (8% of ωB97M-V's).", "of_which_eV": {"spin–orbit": -0.02}}, "adiabatic_ionisation_energy": {"eV": {"ωB97M-V": 8.58, "PBE0-D3(BJ)": 8.34, "r²SCAN-D4": 8.11, "B2GP-PLYP-D3(BJ)": 8.02, "CCSD(T)": 8.31}, "agreement": "They agree on its sign, and span 0.56 eV (7% of ωB97M-V's).", "of_which_eV": {"zero-point": 0.03, "spin–orbit": -0.01}}, "the_ion's_relaxation_from_the_neutral's_structure_in_ωB97M-V_eV": -0.32, "the_orbital_that_is_emptied_in_ωB97M-V": {"percent_on": {"Mo 4d": 56, "Br 4p": 38}, "rms_radius_Å": 1.8, "without_that_electron_it_is_a": "singlet"}}, "attachment": {"vertical_electron_affinity": {"eV": {"ωB97M-V": 2.89, "PBE0-D3(BJ)": 2.69, "r²SCAN-D4": 2.45, "B2GP-PLYP-D3(BJ)": 2.47, "CCSD(T)": 2.67}, "agreement": "They agree on its sign, and span 0.44 eV (15% of ωB97M-V's).", "of_which_eV": {"spin–orbit": -0.01}}, "adiabatic_electron_affinity": {"eV": {"ωB97M-V": 3.38, "PBE0-D3(BJ)": 3.13, "r²SCAN-D4": 2.92, "B2GP-PLYP-D3(BJ)": 2.96, "CCSD(T)": 3.19}, "agreement": "They agree on its sign, and span 0.46 eV (14% of ωB97M-V's).", "of_which_eV": {"zero-point": 0.01, "spin–orbit": -0.01}}, "anion's_vertical_detachment_energy": {"eV": {"ωB97M-V": 3.73, "PBE0-D3(BJ)": 3.47, "r²SCAN-D4": 3.18, "B2GP-PLYP-D3(BJ)": 3.23, "CCSD(T)": 3.45}, "agreement": "They agree on its sign, and span 0.55 eV (15% of ωB97M-V's).", "of_which_eV": {"spin–orbit": -0.02}}, "the_ion's_relaxation_from_the_neutral's_structure_in_ωB97M-V_eV": -0.47, "the_extra_electron's_orbital_in_the_relaxed_anion_in_ωB97M-V": {"percent_on": {"Mo 4d": 64, "Br 4p": 29, "O 2p": 4}, "rms_radius_Å": 1.8, "without_that_electron_it_is_a": "doublet"}}, "breaking": {"a_threshold_is": "The least energy that an electron has to bring, for two parts at rest in their lowest forms. An ion can appear later than that, since no barrier or rate of breaking is calculated, and attachment happens only at the molecule's resonances, which aren't calculated either. A negative threshold means that the step gives out energy. To break a bond into neutrals or an ion pair, an electron usually has to excite the molecule first, which can take several eV more than the energy given. Only the breaks that are listed were calculated, and another, such as one within a ligand or the loss of H2 or HX, may need less.", "breaks": [{"parts": [{"species": "MoBr3", "name": "molybdenum tribromide", "spins": {"MoBr3": "quartet", "MoBr3⁺": "triplet", "MoBr3⁻": "quintet"}, "in_ωB97M-V_eV": {"adiabatic ionisation energy": 8.84, "adiabatic electron affinity": 2.79}}, {"species": "O", "name": "oxygen atom", "spins": {"O": "triplet", "O⁺": "quartet", "O⁻": "doublet"}, "in_ωB97M-V_eV": {"adiabatic ionisation energy": 13.79, "adiabatic electron affinity": 1.47}}], "thresholds": [{"bond dissociation energy at 0 K": "MoOBr3 → MoBr3 + O", "eV": {"ωB97M-V": 5.85, "PBE0-D3(BJ)": 5.88, "r²SCAN-D4": 6.34, "B2GP-PLYP-D3(BJ)": 6.44, "CCSD(T)": 6.21}, "agreement": "They agree on its sign, and span 0.59 eV (10% of ωB97M-V's).", "of_which_eV": {"zero-point": -0.09, "spin–orbit": 0.0}}, {"dissociative ionisation": "e⁻ + MoOBr3 → MoBr3⁺ + O + 2 e⁻", "eV": {"ωB97M-V": 14.69, "PBE0-D3(BJ)": 14.52, "r²SCAN-D4": 14.78, "B2GP-PLYP-D3(BJ)": 14.89, "CCSD(T)": 14.85}, "agreement": "They agree on its sign, and span 0.37 eV (3% of ωB97M-V's).", "of_which_eV": {"zero-point": -0.09, "spin–orbit": -0.02}, "dissociation_energy_of_MoOBr3⁺_into_these_in_ωB97M-V_eV": 6.11}, {"dissociative ionisation": "e⁻ + MoOBr3 → MoBr3 + O⁺ + 2 e⁻", "eV": {"ωB97M-V": 19.63, "PBE0-D3(BJ)": 19.7, "r²SCAN-D4": 20.03, "B2GP-PLYP-D3(BJ)": 20.09, "CCSD(T)": 19.71}, "agreement": "They agree on its sign, and span 0.46 eV (2% of ωB97M-V's).", "of_which_eV": {"zero-point": -0.09, "spin–orbit": 0.0}, "dissociation_energy_of_MoOBr3⁺_into_these_in_ωB97M-V_eV": 11.06}, {"dissociative attachment": "e⁻ + MoOBr3 → MoBr3⁻ + O", "eV": {"ωB97M-V": 3.06, "PBE0-D3(BJ)": 3.24, "r²SCAN-D4": 3.81, "B2GP-PLYP-D3(BJ)": 3.85, "CCSD(T)": 3.47}, "agreement": "They agree on its sign, and span 0.79 eV (26% of ωB97M-V's).", "of_which_eV": {"zero-point": -0.11, "spin–orbit": 0.01}, "dissociation_energy_of_MoOBr3⁻_into_these_in_ωB97M-V_eV": 6.44}, {"dissociative attachment": "e⁻ + MoOBr3 → MoBr3 + O⁻", "eV": {"ωB97M-V": 4.38, "PBE0-D3(BJ)": 4.51, "r²SCAN-D4": 4.85, "B2GP-PLYP-D3(BJ)": 5.06, "CCSD(T)": 4.82}, "agreement": "They agree on its sign, and span 0.68 eV (16% of ωB97M-V's).", "of_which_eV": {"zero-point": -0.09, "spin–orbit": 0.0}, "dissociation_energy_of_MoOBr3⁻_into_these_in_ωB97M-V_eV": 7.76}, {"ion pair": "e⁻ + MoOBr3 → MoBr3⁺ + O⁻ + e⁻", "eV": {"ωB97M-V": 13.22, "PBE0-D3(BJ)": 13.15, "r²SCAN-D4": 13.29, "B2GP-PLYP-D3(BJ)": 13.52, "CCSD(T)": 13.45}, "agreement": "They agree on its sign, and span 0.37 eV (3% of ωB97M-V's).", "of_which_eV": {"zero-point": -0.09, "spin–orbit": -0.02}}]}, {"parts": [{"species": "MoOBr2", "name": "dibromooxomolybdenum", "spins": {"MoOBr2": "triplet", "MoOBr2⁺": "doublet", "MoOBr2⁻": "doublet"}, "in_ωB97M-V_eV": {"adiabatic ionisation energy": 9.14, "adiabatic electron affinity": 2.31}}, {"species": "Br", "name": "bromine atom", "spins": {"Br": "doublet", "Br⁺": "triplet", "Br⁻": "singlet"}, "in_ωB97M-V_eV": {"adiabatic ionisation energy": 11.71, "adiabatic electron affinity": 3.23}}], "thresholds": [{"bond dissociation energy at 0 K": "MoOBr3 → MoOBr2 + Br", "eV": {"ωB97M-V": 2.54, "PBE0-D3(BJ)": 2.78, "r²SCAN-D4": 3.02, "B2GP-PLYP-D3(BJ)": 2.97, "CCSD(T)": 2.72}, "agreement": "They agree on its sign, and span 0.48 eV (19% of ωB97M-V's).", "of_which_eV": {"zero-point": -0.03, "spin–orbit": -0.15}}, {"dissociative ionisation": "e⁻ + MoOBr3 → MoOBr2⁺ + Br + 2 e⁻", "eV": {"ωB97M-V": 11.68, "PBE0-D3(BJ)": 11.74, "r²SCAN-D4": 11.74, "B2GP-PLYP-D3(BJ)": 11.69, "CCSD(T)": 11.67}, "agreement": "They agree on its sign, and span 0.07 eV (1% of ωB97M-V's).", "of_which_eV": {"zero-point": -0.02, "spin–orbit": -0.16}, "dissociation_energy_of_MoOBr3⁺_into_these_in_ωB97M-V_eV": 3.1}, {"dissociative ionisation": "e⁻ + MoOBr3 → MoOBr2 + Br⁺ + 2 e⁻", "eV": {"ωB97M-V": 14.25, "PBE0-D3(BJ)": 14.53, "r²SCAN-D4": 14.83, "B2GP-PLYP-D3(BJ)": 14.64, "CCSD(T)": 14.39}, "agreement": "They agree on its sign, and span 0.58 eV (4% of ωB97M-V's).", "of_which_eV": {"zero-point": -0.03, "spin–orbit": -0.2}, "dissociation_energy_of_MoOBr3⁺_into_these_in_ωB97M-V_eV": 5.67}, {"dissociative attachment": "e⁻ + MoOBr3 → MoOBr2⁻ + Br", "eV": {"ωB97M-V": 0.23, "PBE0-D3(BJ)": 0.74, "r²SCAN-D4": 1.05, "B2GP-PLYP-D3(BJ)": 0.84, "CCSD(T)": 0.48}, "agreement": "They agree on its sign, and span 0.82 eV (357% of ωB97M-V's).", "of_which_eV": {"zero-point": -0.04, "spin–orbit": -0.15}, "dissociation_energy_of_MoOBr3⁻_into_these_in_ωB97M-V_eV": 3.61}, {"dissociative attachment": "e⁻ + MoOBr3 → MoOBr2 + Br⁻", "eV": {"ωB97M-V": -0.69, "PBE0-D3(BJ)": -0.48, "r²SCAN-D4": -0.31, "B2GP-PLYP-D3(BJ)": -0.26, "CCSD(T)": -0.54}, "agreement": "They agree on its sign, and span 0.43 eV (62% of ωB97M-V's).", "of_which_eV": {"zero-point": -0.03, "spin–orbit": 0.01}, "dissociation_energy_of_MoOBr3⁻_into_these_in_ωB97M-V_eV": 2.69}, {"ion pair": "e⁻ + MoOBr3 → MoOBr2⁺ + Br⁻ + e⁻", "eV": {"ωB97M-V": 8.45, "PBE0-D3(BJ)": 8.48, "r²SCAN-D4": 8.41, "B2GP-PLYP-D3(BJ)": 8.46, "CCSD(T)": 8.41}, "agreement": "They agree on its sign, and span 0.07 eV (1% of ωB97M-V's).", "of_which_eV": {"zero-point": -0.02, "spin–orbit": 0.0}}]}], "notes": ["In ωB97M-V the lowest dissociative ionisation here is e⁻ + MoOBr3 → MoOBr2⁺ + Br + 2 e⁻, at 11.68 eV. It's the lowest in the other methods too.", "In ωB97M-V the lowest dissociative attachment here is e⁻ + MoOBr3 → MoOBr2 + Br⁻, at -0.69 eV. It's the lowest in the other methods too."]}, "structures": [{"species": "MoOBr3", "spin": "doublet", "⟨S²⟩_in_ωB97M-V": 0.76, "in_ωB97X-D3(BJ)": {"parts": [{"part": "Mo", "count": 1, "Hirshfeld_charge_e": 0.67, "Hirshfeld_spin": 0.76}, {"part": "O", "count": 1, "distances_Å": {"Mo–O": 1.637}, "Hirshfeld_charge_e": -0.27, "Hirshfeld_spin": -0.02}, {"part": "Br", "count": 2, "distances_Å": {"Mo–Br": 2.382}, "Hirshfeld_charge_e": -0.13, "Hirshfeld_spin": 0.07}, {"part": "Br", "count": 1, "distances_Å": {"Mo–Br": 2.381}, "Hirshfeld_charge_e": -0.14, "Hirshfeld_spin": 0.12}], "angles_degrees": {"Br–Mo–Br": [103, 116], "Br–Mo–O": [104, 114, 115]}, "zero_point_energy_eV": 0.163, "harmonic_wavenumbers_cm⁻¹": "25 68 98 145 213 283 337 340 1116", "atoms_Å": "Mo 0.000 0.000 0.000; O 0.381 -1.404 -0.750; Br -2.338 0.382 0.249; Br 0.639 1.686 -1.556; Br 1.342 0.508 1.902"}}, {"species": "MoOBr3⁺", "spin": "singlet", "spins_relaxed": ["singlet", "triplet"], "starts_relaxed": {"by the learned potential": 26, "by DFT": 10}, "in_ωB97X-D3(BJ)": {"parts": [{"part": "Mo", "count": 1, "Hirshfeld_charge_e": 0.8}, {"part": "O", "count": 1, "distances_Å": {"Mo–O": 1.623}, "Hirshfeld_charge_e": -0.17}, {"part": "Br", "count": 3, "distances_Å": {"Mo–Br": 2.302}, "Hirshfeld_charge_e": 0.12}], "angles_degrees": {"Br–Mo–Br": [111], "Br–Mo–O": [108]}, "zero_point_energy_eV": 0.188, "harmonic_wavenumbers_cm⁻¹": "88 88 114 232 233 314 406 406 1153", "atoms_Å": "Mo 0.000 0.000 0.000; O 0.307 -1.482 -0.587; Br -2.264 0.155 0.386; Br 0.676 1.542 -1.570; Br 1.186 0.247 1.957"}}, {"species": "MoOBr3⁻", "spin": "triplet", "⟨S²⟩_in_ωB97M-V": 2.01, "spins_relaxed": ["singlet", "triplet"], "electronic_energies_of_other_low_spins_over_this_one_eV": {"singlet": {"ωB97M-V": 0.31, "PBE0-D3(BJ)": 0.27, "r²SCAN-D4": 0.22, "B2GP-PLYP-D3(BJ)": 0.28, "note": "This is a mixture of spins (⟨S²⟩ is 1.00 in ωB97M-V), so the pure singlet's gap may differ much. It's probably about twice as large."}}, "starts_relaxed": {"by the learned potential": 44, "by DFT": 18}, "in_ωB97X-D3(BJ)": {"parts": [{"part": "Mo", "count": 1, "Hirshfeld_charge_e": 0.48, "Hirshfeld_spin": 1.65}, {"part": "O", "count": 1, "distances_Å": {"Mo–O": 1.661}, "Hirshfeld_charge_e": -0.39, "Hirshfeld_spin": 0.0}, {"part": "Br", "count": 3, "distances_Å": {"Mo–Br": 2.494}, "Hirshfeld_charge_e": -0.36, "Hirshfeld_spin": 0.12}], "angles_degrees": {"Br–Mo–Br": [104], "Br–Mo–O": [114, 115]}, "zero_point_energy_eV": 0.148, "harmonic_wavenumbers_cm⁻¹": "48 49 83 178 178 236 289 289 1042", "atoms_Å": "Mo 0.000 0.000 0.000; O 0.102 -1.555 -0.573; Br -2.297 0.716 0.657; Br 0.732 1.750 -1.618; Br 1.378 0.442 2.030"}}], "notes_on_the_results": {"doubts": ["ωB97M-V is 0.44 eV from CCSD(T) for e⁻ + MoOBr3 → MoBr3 + O⁻ (and over 0.35 eV for the vertical ionisation energy and 2 more thresholds), so the main value is unsure.", "CCSD(T) is unsure, since its triples move it by 1.09 eV for e⁻ + MoOBr3 → MoBr3⁻ + O (and over 0.6 eV for 3 more thresholds)."]}, "run_times": ["ωB97X-D3(BJ) relaxations of a neutral species, with its vibrations, and its single points in four functionals and with spin–orbit coupling, and its ions at that structure, its Hartree–Fock orbitals and its dipole in small fields, in PySCF, 2 runs (4 to 5 atoms): 676 to 810 s each on 8 vCPUs (AMD EPYC, Intel Xeon).", "CCSD(T) in a quadruple-zeta basis, in PySCF, 18 runs (4 to 5 atoms): 387 to 2,239 s each on 16 vCPUs (AMD EPYC, Intel Xeon).", "search over the ions' shapes, conformers and spins, with the learned potential OrbMol-v2, 3 runs (4 to 5 atoms): 23 to 35 s each on 4 vCPUs (AMD EPYC, Intel Xeon).", "ωB97X-D3(BJ) relaxations of a cation, with its vibrations, and its single points in four functionals and with spin–orbit coupling, in PySCF, 2 runs (4 to 5 atoms): 1,062 to 1,790 s each on 8 vCPUs (AMD EPYC).", "ωB97X-D3(BJ) relaxations of an anion, with its vibrations, and its single points in four functionals and with spin–orbit coupling, in PySCF, 2 runs (4 to 5 atoms): 1,508 to 2,859 s each on 8 vCPUs (AMD EPYC).", "ωB97X-D3(BJ) relaxations of a neutral species, with its vibrations, and its single points in four functionals and with spin–orbit coupling, and its ions at that structure, its Hartree–Fock orbitals and its dipole in small fields, in PySCF, 3 runs (1 to 4 atoms): 18 to 1,110 s each on 4 vCPUs (AMD EPYC).", "CCSD(T) in a quadruple-zeta basis, in PySCF, 6 runs (1 atoms): 5 to 16 s each on 4 vCPUs (AMD EPYC).", "ωB97X-D3(BJ) relaxations of a cation, with its vibrations, and its single points in four functionals and with spin–orbit coupling, in PySCF, 3 runs (1 to 4 atoms): 7 to 772 s each on 4 vCPUs (AMD EPYC).", "ωB97X-D3(BJ) relaxations of an anion, with its vibrations, and its single points in four functionals and with spin–orbit coupling, in PySCF, 3 runs (1 to 4 atoms): 10 to 1,823 s each on 4 vCPUs (AMD EPYC, Intel Xeon)."]}